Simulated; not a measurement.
{"formula": "K2Ge3Cl8", "space_group": "C2/m", "property": "band gap", "method": {"name": "HSE06, without phonons or spin–orbit coupling, but for the values that name the coupling", "program": "dft", "known_error": "In our tests on 31 oxides and halides of Zn, Cd, Ga, In, Ge, Sn or Sb, HSE06's gap was nearly always narrower than the measured one, by 0.55 eV on average."}, "notes": ["HSE06's band edges were sought on its k-mesh, at points where the ground state's bands lie at or near their edges, and where its own levels pointed to a narrower gap. So a place that symmetry doesn't fix is usually taken from those bands, and is only rough.", "Coordinates of k are in the reciprocal axes of the conventional cell."], "structure": {"cell": {"a": 14.886, "b": 7.66, "c": 6.876, "beta": 107.78}, "sites": [["K", "4i", 0.262, 0, 0.8218], ["Ge", "2a", 0, 0, 0], ["Ge", "4h", 0, 0.2567, 0.5], ["Cl", "4i", 0.1172, 0, 0.3836], ["Cl", "4i", 0.3957, 0, 0.5557], ["Cl", "8j", 0.1043, 0.2414, 0.8891]], "relaxed_in": "r²SCAN+rVV10", "starting_structure": "a calculated one from the Alexandria database"}, "values": {"band_gap_eV": 3.9, "gap_type": "indirect", "valence_top_at": "near k = (0.94, 0.45, −0.49)", "conduction_bottom_at": "zone-boundary point k = (1, 0, 0)", "least_direct_gap_eV": 4.04, "least_direct_gap_at": "zone-boundary point k = (1, 0, 0)", "band_gap_with_spin_orbit_eV": 3.89}, "ground_state": {"method": "r²SCAN+rVV10", "program": "dft", "energy_above_hull_meV_per_atom": 81, "band_gap_eV": 3.27, "magnetic_order": "none"}, "notes_on_the_results": {"notes": ["The gap with spin–orbit coupling is HSE06's, less the 0.01 eV that the coupling takes from the gap in r²SCAN on this structure."]}, "run_times": {"this_property": ["HSE06 single point with band energies (13 atoms, 16 k-points, bands at 6 k-points): 19 s on 16 vCPUs (Intel Xeon).", "r²SCAN single point (13 atoms, 30 k-points): 22 s on 4 vCPUs (Intel Xeon).", "r²SCAN single point (13 atoms, 120 k-points): 6 s on 16 vCPUs (Intel Xeon).", "r²SCAN single point with band energies (13 atoms, 30 k-points, bands at 62 k-points): 8 s on 16 vCPUs (Intel Xeon).", "r²SCAN single point with band energies, 2 runs (13 atoms, 30 k-points): 11 s (bands at 20 k-points) and 28 s (bands at 15 k-points) on 4 vCPUs (Intel Xeon).", "r²SCAN+SOC single point with band energies (13 atoms, 30 k-points, with a search for the band edges over many further k-points): 18 s on 16 vCPUs (Intel Xeon).", "Together these used 18 vCPU-minutes.", "Of these, the runs added for a study of the band edges with spin–orbit coupling (methods run: r²SCAN, r²SCAN+SOC) used 13 vCPU-minutes.", "A calculation may also rest on runs that weren't added for it."]}}